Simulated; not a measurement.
{"material": "amorphous SiO₂/largely crystalline HfO₂ with an oxide layer of 75% Mg and 25% Zr", "family": "dipole layers between amorphous silica and largely crystalline hafnia", "design": {"dopant": "Zr", "codopant": "Mg", "share": 75}, "added_cations_1e14_per_cm2": {"Mg": 5.44, "Zr": 1.81}, "method": "Learned potentials made this structure. NEP89 quenched the two films, and PET-MAD relaxed them, and then, with every mass set to 25 u, melted the middle of the stack at 5000 K, held it at 3200 K for 4.5 ps, cooled it to 1400 K in 9 ps and then to 100 K, and relaxed it. r²SCAN at 500 eV (PAW, Γ point, dipole correction) then relaxed it for up to 12 steps, towards 0.12 eV/Å. Atoms tagged 0 stayed where the potentials put them, and those tagged 2 moved as one body. The undoped stacks' and crystalline oxides' values were calculated beforehand in the DFT code, with the same PAW files. A threshold shift is the vacuum step of a blank, which is the same stack with a layer of HfO₂, less this stack's.", "check_against_measurements": "This method missed its check: for six elements, differences between mean shifts were 0.32 V off, where 0.25 was allowed and predicting no change gives 0.44. That supports a large change's direction, and not its size. The other quantities are unchecked. No measured shift was compared for Zr.", "limits": "There is no silicon channel, gate metal or fixed charge, and the layer was put at the interface by hand. The potentials have no explicit long-range electrostatics. PET-MAD's energies favour large dipoles more than r²SCAN's do, so it probably exaggerates differences between layers. The slab's free faces can set its gap. The melt's height is fixed by an assumed volume for each oxide, which the added thickness mostly repeats.", "note": "This is one small glass. Its step scatters from glass to glass by 0.6 to 1.2 V, depending on the layer, so only the mean of many is a prediction. A state's shares are as the DFT code divides it among the atoms, and another division would give other shares.", "zero_of_the_shifts": "The blank only adds HfO₂ to HfO₂, which should shift nothing, yet its vacuum step lies 0.26 ± 0.05 V from that of the stack with no layer, for an unknown cause. So the zero of these shifts is unsure by about that much, and those from the blank were mostly more negative than the measured ones. This layer's mean shift is negative from the blank and positive from the stack with no layer, so the calculation doesn't show which way it moves a threshold.", "threshold_shift_of_all_cells_V": {"mean": -0.155, "standard_error": 0.074, "cells": 128, "mean_from_the_stack_with_no_layer": 0.11}, "r2SCAN": {"vacuum_step_hafnia_less_silica_eV": -1.736, "slab_gap_eV": 3.927, "highest_filled_state_shares": {"Si": 0.0, "O": 0.94, "Hf": 0.02, "Zr": 0.01, "Mg": 0.03}, "lowest_empty_state_shares": {"Si": 0.0, "O": 0.39, "Hf": 0.61, "Zr": 0.0, "Mg": 0.0}, "threshold_shift_V": -0.239, "largest_force_left_eV_per_angstrom": 0.088, "dopants": {"Mg": {"effective_coordination_number": 4.33, "oxygen_bond_angstrom": 2.016, "share_of_its_oxygens_on_Si": 0.62, "share_of_its_oxygens_on_Hf": 0.52}, "Zr": {"effective_coordination_number": 4.9, "oxygen_bond_angstrom": 2.066, "share_of_its_oxygens_on_Si": 0.18, "share_of_its_oxygens_on_Hf": 0.82}}, "Si_O_Si_bridges": 38, "oxygens_on_one_Si": 20, "O_O_bonds": 0}, "structure_from_the_learned_potentials": {"cell_angstrom": [10.5, 10.5, 29.0], "elements": "Si Si O O O Si O Si Si O O Si O O Si O O O O O O Si O O Si Si Si Si O O O Si O O O O Si O Si O O O O O Si O O O Si O O Si O Si O O Si O O O Si O Si O O O O O Si O Si O O O O Hf O Hf O Hf O O Hf O Hf Hf O O Hf O O O Hf O Hf O Hf O O O Hf O Hf O Hf Hf O Hf O O O O O O O O O O O O Hf O O O O Hf Hf O O Hf O O O Hf Hf Hf O Hf O O Hf O O O O Zr O O O Mg O Mg Mg O Mg O O O Mg Mg O Zr", "tags": "011011000100011110110110101111011001110111111100100100111010000011000100212111112222122221121212211111221112212111212121221212121222212221112211111111111111111111", "positions_angstrom": [[5.265, 9.789, 6.537], [7.576, 5.739, 9.627], [3.246, 6.38, 11.689], [4.364, 3.748, 6.942], [8.596, 5.124, 10.692], [3.883, 4.878, 11.879], [2.082, 4.79, 7.593], [4.171, 7.804, 8.551], [0.012, 1.104, 7.264], [3.134, 9.093, 12.162], [4.382, 6.175, 8.27], [0.307, 8.926, 6.273], [2.952, 1.602, 7.747], [8.931, 2.332, 16.07], [8.627, 10.391, 13.381], [5.358, 1.181, 12.435], [7.306, 6.308, 13.643], [5.263, 8.869, 7.915], [10.49, 3.882, 11.97], [2.766, 1.02, 12.913], [6.665, 4.502, 9.063], [3.974, 7.852, 11.631], [1.806, 2.931, 9.476], [0.81, 10.486, 6.376], [0.742, 8.072, 15.127], [8.231, 9.89, 6.51], [10.493, 5.229, 15.792], [6.327, 6.471, 12.39], [2.858, 4.145, 12.836], [0.904, 7.516, 13.61], [0.596, 0.721, 8.762], [6.87, 1.774, 12.22], [7.333, 2.734, 13.437], [3.448, 6.298, 5.901], [4.139, 8.991, 5.611], [9.008, 8.89, 12.943], [2.321, 10.447, 11.732], [6.753, 2.763, 10.962], [2.056, 1.378, 9.08], [8.933, 4.965, 15.458], [9.354, 8.247, 10.077], [7.837, 0.509, 12.086], [6.657, 6.542, 10.78], [5.334, 5.12, 12.661], [10.172, 4.822, 10.711], [2.205, 8.362, 15.96], [1.498, 8.148, 5.482], [10.365, 4.466, 9.069], [7.374, 9.564, 16.091], [6.758, 9.815, 5.851], [2.825, 8.132, 7.692], [5.773, 3.475, 9.917], [8.307, 6.558, 8.362], [2.994, 7.885, 6.084], [4.197, 8.148, 10.084], [2.765, 0.557, 10.285], [4.273, 0.959, 13.606], [8.932, 0.849, 6.901], [9.702, 0.99, 13.844], [9.318, 9.075, 5.583], [3.603, 5.219, 7.162], [0.397, 2.699, 7.154], [4.455, 2.186, 7.549], [5.073, 0.924, 6.712], [4.414, 4.143, 10.544], [0.418, 6.243, 11.204], [5.297, 2.321, 8.948], [10.45, 8.149, 7.691], [1.056, 3.74, 8.262], [5.308, 7.74, 12.538], [9.045, 8.014, 8.52], [8.076, 9.159, 7.942], [2.154, 5.718, 23.459], [0.246, 6.8, 16.053], [9.15, 5.718, 23.455], [9.203, 8.673, 17.981], [5.668, 9.874, 19.826], [3.947, 5.332, 19.391], [3.912, 3.71, 18.308], [7.318, 0.67, 19.304], [9.143, 2.908, 23.515], [2.149, 0.467, 23.465], [0.401, 1.759, 23.093], [0.405, 0.506, 21.509], [10.379, 8.205, 11.757], [9.157, 9.597, 21.995], [9.155, 0.469, 23.466], [0.4, 3.232, 21.706], [3.902, 7.008, 23.091], [0.088, 2.268, 18.369], [3.508, 1.301, 17.154], [5.652, 8.158, 23.518], [7.183, 5.867, 19.386], [5.648, 0.467, 23.451], [4.254, 8.75, 15.801], [7.41, 0.5, 21.509], [2.153, 4.345, 21.988], [9.176, 4.885, 19.744], [7.69, 7.811, 18.964], [3.825, 9.145, 17.89], [1.932, 8.445, 18.165], [7.614, 5.18, 17.589], [9.148, 4.343, 21.989], [7.388, 5.754, 21.509], [0.526, 5.602, 19.343], [3.986, 0.516, 18.994], [1.272, 1.948, 15.82], [5.645, 4.348, 21.992], [2.154, 2.91, 23.516], [3.099, 3.781, 16.095], [2.152, 8.16, 23.517], [5.888, 9.568, 16.709], [2.121, 9.634, 19.824], [2.318, 1.635, 19.326], [7.407, 8.478, 21.706], [8.087, 2.392, 19.099], [5.647, 5.716, 23.47], [9.142, 10.027, 19.742], [3.89, 0.498, 21.504], [2.44, 6.598, 18.672], [5.653, 9.589, 21.988], [5.645, 2.908, 23.516], [0.47, 9.92, 17.859], [3.903, 8.474, 21.698], [2.035, 4.444, 19.913], [3.897, 1.758, 23.085], [1.965, 2.73, 17.468], [3.899, 3.222, 21.69], [5.768, 4.509, 19.965], [7.401, 7.007, 23.093], [0.405, 8.478, 21.696], [0.407, 5.755, 21.504], [7.395, 3.228, 21.696], [0.542, 0.658, 19.445], [0.405, 7.012, 23.087], [2.154, 9.596, 21.99], [3.906, 5.751, 21.507], [7.067, 6.051, 15.676], [4.458, 2.265, 14.561], [8.116, 10.368, 17.362], [7.398, 1.761, 23.087], [9.157, 8.158, 23.518], [7.536, 10.201, 14.646], [5.66, 1.547, 18.439], [10.266, 9.264, 15.538], [4.8, 2.911, 16.714], [6.006, 4.311, 15.718], [0.088, 7.494, 18.818], [0.792, 4.506, 14.615], [1.169, 5.334, 12.854], [4.396, 10.081, 14.408], [5.753, 3.681, 13.938], [10.26, 0.756, 15.735], [5.329, 6.655, 18.775], [2.268, 3.065, 14.45], [0.816, 9.941, 11.656], [5.331, 7.145, 15.647], [7.96, 8.027, 16.306], [9.215, 2.959, 14.068], [5.757, 8.461, 18.473], [0.327, 4.618, 17.349], [8.93, 3.416, 17.622]]}, "structure_after_r2SCAN": {"cell_angstrom": [10.5, 10.5, 29.0], "elements": "Si Si O O O Si O Si Si O O Si O O Si O O O O O O Si O O Si Si Si Si O O O Si O O O O Si O Si O O O O O Si O O O Si O O Si O Si O O Si O O O Si O Si O O O O O Si O Si O O O O Hf O Hf O Hf O O Hf O Hf Hf O O Hf O O O Hf O Hf O Hf O O O Hf O Hf O Hf Hf O Hf O O O O O O O O O O O O Hf O O O O Hf Hf O O Hf O O O Hf Hf Hf O Hf O O Hf O O O O Zr O O O Mg O Mg Mg O Mg O O O Mg Mg O Zr", "tags": "011011000100011110110110101111011001110111111100100100111010000011000100212111112222122221121212211111221112212111212121221212121222212221112211111111111111111111", "positions_angstrom": [[5.265, 9.789, 6.537], [7.586, 5.732, 9.606], [3.316, 6.398, 11.705], [4.364, 3.748, 6.942], [8.605, 5.134, 10.689], [3.968, 4.895, 11.842], [2.082, 4.79, 7.593], [4.171, 7.804, 8.551], [0.012, 1.104, 7.264], [3.193, 9.096, 12.162], [4.382, 6.175, 8.27], [0.307, 8.926, 6.273], [2.952, 1.602, 7.747], [9.17, 2.369, 15.841], [8.754, 10.426, 13.23], [5.407, 1.153, 12.317], [7.465, 6.28, 13.505], [5.263, 8.869, 7.915], [10.447, 3.942, 12.056], [2.842, 1.002, 12.888], [6.665, 4.502, 9.063], [4.046, 7.869, 11.631], [1.799, 2.93, 9.482], [0.81, 10.486, 6.376], [0.936, 8.156, 15.012], [8.231, 9.89, 6.51], [10.724, 5.393, 15.712], [6.407, 6.487, 12.334], [2.928, 4.123, 12.729], [1.02, 7.522, 13.521], [0.596, 0.721, 8.762], [6.923, 1.724, 12.117], [7.422, 2.672, 13.329], [3.448, 6.298, 5.901], [4.139, 8.991, 5.611], [9.093, 8.889, 12.873], [2.386, 10.447, 11.709], [6.825, 2.75, 10.891], [2.056, 1.378, 9.08], [9.229, 5.026, 15.224], [9.368, 8.238, 10.071], [7.889, 0.464, 11.947], [6.676, 6.574, 10.721], [5.416, 5.136, 12.623], [10.179, 4.831, 10.719], [2.424, 8.334, 15.81], [1.498, 8.148, 5.482], [10.365, 4.466, 9.069], [7.608, 9.571, 15.953], [6.758, 9.815, 5.851], [2.825, 8.132, 7.692], [5.801, 3.463, 9.9], [8.307, 6.558, 8.362], [2.994, 7.885, 6.084], [4.217, 8.158, 10.079], [2.807, 0.564, 10.261], [4.364, 0.972, 13.534], [8.932, 0.849, 6.901], [9.849, 1.045, 13.573], [9.318, 9.075, 5.583], [3.603, 5.219, 7.162], [0.397, 2.699, 7.154], [4.455, 2.186, 7.549], [5.073, 0.924, 6.712], [4.46, 4.162, 10.506], [0.49, 6.222, 11.139], [5.297, 2.321, 8.948], [10.45, 8.149, 7.691], [1.056, 3.74, 8.262], [5.389, 7.755, 12.526], [9.045, 8.014, 8.52], [8.076, 9.159, 7.942], [2.432, 5.751, 23.291], [0.313, 6.999, 16.054], [9.428, 5.751, 23.288], [9.478, 8.631, 17.806], [5.934, 9.872, 19.665], [4.224, 5.313, 19.211], [4.223, 3.61, 18.269], [7.581, 0.665, 19.128], [9.421, 2.941, 23.347], [2.427, 0.5, 23.297], [0.679, 1.792, 22.925], [0.683, 0.539, 21.342], [10.456, 8.201, 11.702], [9.434, 9.63, 21.828], [9.433, 0.502, 23.299], [0.678, 3.265, 21.539], [4.18, 7.04, 22.924], [0.334, 2.269, 18.22], [3.706, 1.292, 17.024], [5.929, 8.19, 23.351], [7.479, 5.862, 19.221], [5.925, 0.5, 23.284], [4.487, 8.71, 15.666], [7.688, 0.533, 21.341], [2.431, 4.378, 21.82], [9.436, 4.872, 19.62], [7.953, 7.806, 18.799], [4.069, 9.116, 17.736], [2.186, 8.415, 18.024], [7.973, 5.221, 17.419], [9.425, 4.376, 21.822], [7.666, 5.787, 21.341], [0.779, 5.617, 19.2], [4.212, 0.493, 18.848], [1.498, 2.104, 15.694], [5.923, 4.38, 21.824], [2.432, 2.943, 23.348], [3.408, 3.858, 16.09], [2.43, 8.193, 23.35], [6.122, 9.532, 16.554], [2.405, 9.633, 19.664], [2.559, 1.622, 19.206], [7.684, 8.511, 21.539], [8.278, 2.406, 18.85], [5.925, 5.748, 23.302], [9.41, 10.044, 19.586], [4.168, 0.531, 21.336], [2.693, 6.559, 18.475], [5.93, 9.622, 21.82], [5.922, 2.941, 23.348], [0.733, 9.867, 17.704], [4.181, 8.507, 21.531], [2.299, 4.447, 19.743], [4.175, 1.791, 22.917], [2.245, 2.768, 17.389], [4.177, 3.255, 21.523], [6.057, 4.531, 19.807], [7.679, 7.04, 22.926], [0.683, 8.511, 21.529], [0.684, 5.788, 21.336], [7.672, 3.261, 21.529], [0.787, 0.636, 19.264], [0.683, 7.044, 22.919], [2.431, 9.629, 21.822], [4.184, 5.784, 21.34], [7.313, 6.042, 15.552], [4.598, 2.295, 14.461], [8.353, 10.333, 17.242], [7.675, 1.794, 22.92], [9.435, 8.191, 23.351], [7.725, 10.29, 14.545], [5.899, 1.491, 18.24], [10.534, 9.427, 15.301], [5.083, 2.852, 16.63], [6.297, 4.269, 15.644], [0.349, 7.519, 18.781], [1.244, 4.851, 14.637], [1.32, 5.444, 12.799], [4.56, 10.102, 14.334], [5.92, 3.696, 13.865], [10.524, 0.892, 15.424], [5.61, 6.623, 18.561], [2.516, 3.264, 14.452], [0.885, 9.928, 11.602], [5.576, 7.11, 15.507], [8.214, 8.04, 16.119], [9.354, 3.029, 13.714], [6.02, 8.448, 18.317], [0.526, 4.712, 17.234], [9.202, 3.405, 17.416]]}, "run_times": ["melt and quench of 2 cells with the learned potential PET-MAD, 64 runs (162 atoms): 2,016 to 4,498 s each on 4 vCPUs (AMD EPYC, Intel Xeon).", "r²SCAN relaxation, 128 runs (162 atoms): 100 to 1,011 s each on 16 vCPUs (AMD EPYC, Intel Xeon).", "HSE06 single point, 4 runs (162 atoms): 415 to 846 s each on 16 vCPUs (AMD EPYC, Intel Xeon)."]}